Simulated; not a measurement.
{"property": "binding energies and charge levels of a defect pair", "host": "diamond", "formula": "C", "space_group": "Fd-3m", "defect": "P on a site of C next to Sn on a site of C", "symbol": "P_C–Sn_C", "method": "The defects' values and the gaps are calculated by DFT, and not measured. The main ones are the hybrid HSE06's, with r²SCAN's beside them where those were obtained. The program is the DFT code, a plane-wave PAW code, at 420 eV, with one mean-value k-point in each supercell. In every functional the cell is held at r²SCAN's lattice, and the host's sites and the distances between them are r²SCAN's. At each charge r²SCAN relaxed many starts in the small cell (sites, bonds made or broken, spins and random moves), and the best of those in the main cell. HSE06 then relaxed the best few at the charges that might be stable, with further starts where a carrier might settle on one atom. In the main cell the lowest states' energies add r²SCAN's change from that k-point to a 2×2×2 mesh. Charged cells have Kumagai and Oba's correction (Phys. Rev. B 89, 195205), by our own code, with the static permittivity. Band edges are the perfect crystal's in the same functional, a hybrid's from a coarse mesh plus r²SCAN's change to a fine one, and they aren't shifted to the measured gap. As a check of the size, r²SCAN's lowest structures were relaxed again in the large cell. There is no spin–orbit coupling, dispersion term or vibrational energy. Each run's spin is collinear and fixed. Open shells with no net spin were tried only on dangling bonds in a covalent crystal, or where some moments had turned over by themselves. Holes on separate anions were mostly tried only with parallel spins, so their net spin is undecided.", "known_error": "Against 60 measured levels of pairs, most of them in Si and none a deep one in an oxide, this method's HSE06 missed by 0.09 eV on average and by at most 0.42, so close levels or spins may be in the wrong order, and 14 of the 60 came out metastable or at or beyond a band's edge. Against 18 measured binding energies HSE06 missed by 0.21 eV on average and by at most 0.74, nearly always binding too strongly. Other functionals' values weren't checked against measurements. Levels in wide-gap oxides and nitrides are probably less sure, since they move with the share of exact exchange. The large cell moved about 95% of r²SCAN's levels and bindings by 0.09 eV or less, though it tends to move a layered host's further. Searching 61 defects again, with three times the random moves, found a lower state in HSE06 for 5 of them, by 0.2 to 0.5 eV, and at 7 of 183 stable charges.", "definitions": "The two parts are nearest neighbours of their kinds of site, and an interstitial lies beside its partner or on an atom beside it. A binding energy is the separate parts' energy less the pair's, so it's positive where they attract. At a fixed charge the parts share it in the cheapest way that their counted states allow, which may leave a hole (h⁺) or an electron (e⁻) to the crystal. At a given Fermi level each has its own stable charge, and electrons come and go at that level. A neutral defect is the lowest of its neutral state and its charged ones with their carriers given to the crystal, at the band's edge or self-trapped. Each charge has the lowest sites, shape and spin that were found for it, so a level may join states on unlike sites. Levels are thermodynamic. Stable charges, structures and unlabelled values are HSE06's. A level at or just beyond an edge is of a localised state, and may lie inside the real gap, above all where HSE06's is too narrow. Another functional's values are for the same charges, from its own valence band, and may lie outside its own gap. They're left out where no such state was obtained in it, or its lowest isn't counted. A state isn't counted if a carrier has over 30% of its weight spread on the far half of the atoms, so shallow, hydrogen-like levels are missing, and such a donor or acceptor shows as charged across the gap. Nor is one in which the host breaks down at an extreme charge, by joining its anions with more holes than the parts bring or by further atoms leaving their sites, though most that have a milder charge's shape do count, as do most pairs with v_O at +2. Such states weren't searched in full. A state's energy is its cell's less the perfect cell's, with its electrons exchanged at the valence band's top and no reservoir for its atoms. Its nearest atoms are in Å from its middle. An atom's moment is the spin in its share of the cell, which can be a neighbour's dangling bond's. A small v is a vacancy.", "notes_with_values_in_HSE06_unless_they_name_another_method": ["Some of these results are doubtful; see the notes after them."], "band_gap_eV": {"HSE06": 5.3, "r2SCAN": 4.36}, "binding_energies": {"at_fixed_charge": [{"reaction": "P_C(+1) + Sn_C(0) → P_C–Sn_C(+1)", "binding_eV": {"HSE06": -2.58, "r2SCAN": -2.62, "r2SCAN_in_the_large_cell": -2.53}}, {"reaction": "P_C(0) + Sn_C(0) + e⁻ → P_C–Sn_C(-1)", "binding_eV": {"HSE06": -0.88}}], "by_fermi_level_in_HSE06": [{"fermi_level": "the valence band's top", "reaction": "P_C(+1) + Sn_C(0) → P_C–Sn_C(+1)", "binding_eV": {"HSE06": -2.58}}, {"fermi_level": "mid-gap", "reaction": "P_C(+1) + Sn_C(0) → P_C–Sn_C(+1)", "binding_eV": {"HSE06": -2.58}}, {"fermi_level": "the conduction band's bottom", "reaction": "P_C(0) + Sn_C(0) + e⁻ → P_C–Sn_C(-1)", "binding_eV": {"HSE06": -0.88}}], "between_neutral_defects_in_HSE06": {"binding_eV": {"HSE06": -2.0}, "with_their_carriers_in_the_crystal": []}, "further_apart_in_r2SCAN": {"charge": 1, "about": "Some pairings beyond nearest neighbours, on the nearest pair's kinds of site, each relaxed once at its spin, with no search. A negative energy means that it's bound more strongly.", "pairings": [{"sites_apart_Å": 2.52, "energy_above_the_nearest_pair_eV": {"r2SCAN": -2.84}}, {"sites_apart_Å": 2.95, "energy_above_the_nearest_pair_eV": {"r2SCAN": -2.78}}, {"sites_apart_Å": 3.56, "energy_above_the_nearest_pair_eV": {"r2SCAN": -2.6}}]}}, "stable_charges_in_HSE06": [1, -1], "charge_transition_levels": [{"transition": "(+1/-1)", "above_valence_band_eV": {"HSE06": 4.21, "r2SCAN": 3.61, "r2SCAN_in_the_large_cell": 3.58}, "below_conduction_band_in_HSE06_eV": 1.09}], "levels_of_metastable_charges_between": [{"transition": "(+1/0)", "above_valence_band_eV": {"HSE06": 4.24, "r2SCAN": 3.59}, "below_conduction_band_in_HSE06_eV": 1.07}, {"transition": "(0/-1)", "above_valence_band_eV": {"HSE06": 4.19, "r2SCAN": 3.63}, "below_conduction_band_in_HSE06_eV": 1.12}], "parts_alone": {"P_C": {"stable_charges_in_HSE06": [1, 0], "charge_transition_levels": [{"transition": "(+1/0)", "above_valence_band_eV": {"HSE06": 4.82, "r2SCAN": 4.09, "r2SCAN_in_the_large_cell": 4.04}, "below_conduction_band_in_HSE06_eV": 0.49}]}, "Sn_C": {"stable_charges_in_HSE06": [0], "charge_transition_levels": []}}, "states": [{"method": "HSE06, with r²SCAN's change to the finer mesh in its energy", "charge": 2, "stable_for_fermi_levels_eV": null, "net_spin_μB": 1, "structure": "One P lies 0.32 Å from a 4-fold site of C, with 3 C at 1.67 to 1.69 Å and 1 Sn at 2.11 Å. One Sn lies on a 4-fold site of C, with 6 C at 1.86 to 2.44 Å and 1 P at 2.11 Å. Those two atoms are 2.11 Å apart. Its largest moments, in μB, are 0.24 on C.", "energy_eV": {"HSE06": -6263.548}, "of_which_Kumagai_Oba_correction_eV": 1.755}, {"method": "HSE06, with r²SCAN's change to the finer mesh in its energy", "charge": 1, "stable_for_fermi_levels_eV": [0.0, 4.21], "net_spin_μB": 0, "structure": "One P lies 0.31 Å from a 4-fold site of C, with 3 C at 1.68 Å and 1 Sn at 2.10 Å. One Sn lies on a 4-fold site of C, with 6 C at 1.86 to 2.44 Å and 1 P at 2.10 Å. Those two atoms are 2.10 Å apart.", "energy_eV": {"HSE06": -6264.331}, "of_which_Kumagai_Oba_correction_eV": 0.624, "nearest_atoms": ["P 0.61 -0.61 0.60", "Sn -0.61 0.61 -0.60", "C 1.45 -1.45 -0.57", "C -0.56 -1.45 1.45", "C 1.45 0.56 1.45", "C -1.57 -0.66 -1.57", "C 0.66 1.57 -1.57", "C -1.57 1.57 0.66"]}, {"method": "HSE06, with r²SCAN's change to the finer mesh in its energy", "charge": 0, "stable_for_fermi_levels_eV": null, "net_spin_μB": 1, "structure": "One P lies 0.49 Å from a 4-fold site of C, with 3 C at 1.70 Å and 1 Sn at 2.12 Å. One Sn lies on a 4-fold site of C, with 6 C at 1.88 to 2.55 Å and 1 P at 2.12 Å. Those two atoms are 2.12 Å apart. Its largest moments, in μB, are 0.29 on P.", "energy_eV": {"HSE06": -6260.094}, "of_which_Kumagai_Oba_correction_eV": 0}, {"method": "HSE06, with r²SCAN's change to the finer mesh in its energy", "charge": -1, "stable_for_fermi_levels_eV": [4.21, 5.3], "net_spin_μB": 0, "structure": "One P lies between the sites, with 6 C at 1.69 to 2.17 Å and 1 Sn at 2.42 Å. One Sn lies on a 4-fold site of C, with 5 C at 1.91 to 2.08 Å and 1 P at 2.42 Å. A 4-fold site of C is empty, 1.04 Å from the P and 1.42 Å from the Sn. Those two atoms are 2.42 Å apart. Of the host's other atoms, these have drawn apart: C–C from 1.54 to 2.35 Å and C–C from 1.54 to 2.36 Å.", "energy_eV": {"HSE06": -6255.905}, "of_which_Kumagai_Oba_correction_eV": -0.008, "nearest_atoms": ["P 0.81 -0.57 0.57", "Sn -0.79 0.71 -0.71", "C 0.64 1.10 0.75", "C 0.64 -0.75 -1.10", "C -0.86 -1.13 1.13", "C 1.88 -2.05 0.42", "C 1.88 -0.42 2.05", "C 0.17 1.88 -1.88", "C -2.00 -0.32 -1.83", "C -2.00 1.83 0.31"], "next_state_found": {"method": "HSE06", "higher_by_eV": {"HSE06": 1.13}, "net_spin_μB": 0, "structure": "One P lies 0.57 Å from a 4-fold site of C, with 5 C at 1.71 to 2.20 Å and 1 Sn at 2.10 Å. One Sn lies on a 4-fold site of C, with 3 C at 1.88 to 1.89 Å and 1 P at 2.10 Å. Those two atoms are 2.10 Å apart."}}, {"method": "HSE06, with r²SCAN's change to the finer mesh in its energy", "charge": -2, "stable_for_fermi_levels_eV": null, "net_spin_μB": 1, "structure": "One P lies between the sites, with 6 C at 1.69 to 2.08 Å and 1 Sn at 2.42 Å. One Sn lies on a 4-fold site of C, with 6 C at 1.95 to 2.50 Å and 1 P at 2.42 Å. A 4-fold site of C is empty, 1.14 Å from the P and 1.34 Å from the Sn. Those two atoms are 2.42 Å apart. Of the host's other atoms, these have drawn apart: C–C from 1.54 to 2.36 Å and C–C from 1.54 to 2.36 Å. Its largest moments, in μB, are 0.36 on P and 0.10 on C.", "energy_eV": {"HSE06": -6250.167}, "of_which_Kumagai_Oba_correction_eV": 0.577}, {"method": "HSE06, with r²SCAN's change to the finer mesh in its energy", "charge": -3, "stable_for_fermi_levels_eV": null, "net_spin_μB": 0, "structure": "One P lies between the sites, with 7 C at 1.71 to 2.12 Å and 1 Sn at 2.40 Å. One Sn lies on a 4-fold site of C, with 6 C at 1.94 to 2.49 Å and 1 P at 2.40 Å. A 4-fold site of C is empty, 1.15 Å from the P and 1.34 Å from the Sn. Those two atoms are 2.40 Å apart. Of the host's other atoms, these have drawn apart: C–C from 1.54 to 2.37 Å, C–C from 1.54 to 2.30 Å and C–C from 1.54 to 2.38 Å.", "energy_eV": {"HSE06": -6244.986}, "of_which_Kumagai_Oba_correction_eV": 1.715}], "search": {"charges_tried": [-5, -4, -3, -2, -1, 0, 1, 2, 3], "r2SCAN_relaxations_in_the_small_cell": 472, "r2SCAN_relaxations_in_the_main_cell": 30, "HSE06_relaxations": 12}, "host_crystal": {"lattice": "relaxed in r²SCAN", "primitive_cell_Å": ["0.0000 1.7800 -1.7800", "-1.7800 -1.7800 0.0000", "0.0000 1.7800 1.7800"], "atoms_Å": ["C -1.3350 0.4450 -1.3350", "C -0.4450 1.3350 1.3350"], "static_permittivity_in_r2SCAN_xx_yy_zz": [5.8, 5.8, 5.8], "supercells": {"small": {"atoms": 96, "nearest_image_Å": 8.7}, "main": {"atoms": 216, "nearest_image_Å": 10.7, "matrix": [[-3, 0, 3], [-3, 0, -3], [-3, -6, -3]], "k_point": [0.23, -0.23, -0.25]}, "large": {"atoms": 512, "nearest_image_Å": 14.2}}}, "notes_on_the_results": {"notes_with_values_in_HSE06_unless_they_name_another_method": ["P_C–Sn_C(-1) moves, in r²SCAN, by -0.25 eV in the large cell, so its energy isn't converged with the size."]}, "run_times": ["search of many r²SCAN relaxations, four at a time, in the small cell, 12 runs (96 atoms): 249 to 1,164 s each on 16 vCPUs (AMD EPYC, Intel Xeon).", "r²SCAN relaxation, in the main cell, 34 runs: 29 to 187 s each on 8 vCPUs (AMD EPYC, Intel Xeon).", "HSE06 band edges, in the primitive cell (2 atoms): 8 s on 32 vCPUs (AMD EPYC).", "r²SCAN band edges, in the primitive cell, 2 runs (2 atoms): 6 to 27 s each on 32 vCPUs (AMD EPYC).", "HSE06 relaxation, in the main cell, 13 runs: 4 to 16 s each on one H100.", "r²SCAN single point, in the main cell on 2×2×2 k-points, 20 runs: 25 to 133 s each on 16 vCPUs (AMD EPYC, Intel Xeon).", "r²SCAN single point, in the main cell, 6 runs: 22 to 51 s each on 8 vCPUs (AMD EPYC).", "r²SCAN relaxation, in the large cell: 44 s on 32 vCPUs (AMD EPYC).", "r²SCAN relaxation, in the large cell, 3 runs: 5 to 7 s each on one H100."]}